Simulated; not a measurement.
{"formula": "Fe4NiPd15", "space_group": "P4/mmm", "property": "magnetocrystalline anisotropy and orbital moments", "method": {"name": "r²SCAN with spin–orbit coupling, in the projected form, by second variation, summed by tetrahedra", "program": "dft", "known_error": "On 20 ferromagnetic metals in our tests, given their measured structures and orders, it had the measured easy direction for 16 and the anisotropy constant within a factor of two for 10, but another order can reverse its sign. r²SCAN has no unique form for spins that can tilt. On 60 random magnets with small cells, in the DFT code but with smearing, older PAW data and coarser k-meshes, the spin–orbit part in its multicollinear form, which we trust less, differed from the projected form's by a median of 21%, and had the other sign for 6. In the projected form, second variation came within 10% of self-consistent runs for 56 of the 58 of those that had both."}, "notes": ["The anisotropy is for 0 K, and includes the dipolar energy. We haven't tested the orbital moments against measurements.", "An element's sites are numbered as they come in the structure.", "The remaining notes are on the crystal's structure and ground state.", "r²SCAN puts the magnetic metals Cr, Fe and Co too low in energy beside many of their compounds, so one that has been made can seem unstable, most of all where that element is among its competing phases.", "r²SCAN can give a metal moments that are too large, or that the real one lacks, and can choose the wrong order."], "structure": {"cell": {"a": 3.856, "c": 19.247}, "sites": [["Fe", "2g", 0, 0, 0.1968], ["Fe", "2g", 0, 0, 0.3994], ["Ni", "1a", 0, 0, 0], ["Pd", "1c", 0.5, 0.5, 0], ["Pd", "2e", 0, 0.5, 0.5], ["Pd", "2h", 0.5, 0.5, 0.1996], ["Pd", "2h", 0.5, 0.5, 0.3997], ["Pd", "4i", 0, 0.5, 0.1001], ["Pd", "4i", 0, 0.5, 0.2995]], "relaxed_in": "r²SCAN", "starting_structure": "a calculated one from the Alexandria database"}, "values": {"anisotropy_constant_MJ_per_m3": -0.38, "anisotropy_energy_meV_per_magnetic_atom": -0.13, "easy_plane_at_right_angles_to": "c", "direction_is_clear_of_the_k_point_error": true, "field_that_turns_it_out_of_the_plane_T": 1.2, "spin_magnetisation_T": 0.81, "orbital_moments_μB": {"spins along c": {"Fe1": 0.062, "Fe2": 0.067, "Ni": 0.073, "Pd1": 0.034, "Pd2": 0.035, "Pd3": 0.034, "Pd4": 0.037, "Pd5": 0.036, "Pd6": 0.035}, "spins along a": {"Fe1": 0.063, "Fe2": 0.066, "Ni": 0.088, "Pd1": 0.031, "Pd2": 0.036, "Pd3": 0.032, "Pd4": 0.035, "Pd5": 0.037, "Pd6": 0.036}}}, "ground_state": {"method": "r²SCAN", "program": "dft", "energy_above_hull_meV_per_atom": 28, "magnetic_order": "ferromagnetic"}, "notes_on_the_results": {"notes": ["Spin–orbit coupling is added to the collinear state by second variation. In r²SCAN the spin moments within atomic spheres are Fe1 3.55, Fe2 3.57, Ni 1.20, Pd1 0.34, Pd2 0.36, Pd3 0.36, Pd4 0.36, Pd5 0.35, Pd6 0.36 μB. The magnetic atoms are taken to be those of Fe1, Fe2 and Ni.", "The spins lie in the plane at right angles to c. Along c they cost 0.134 meV per magnetic atom more, so K = −0.376 MJ/m³, to within about 0.008 from the k-points and how they are summed.", "In meV per magnetic atom, the energy along a less that along c is made of −0.123 from spin–orbit coupling in second variation with smearing, −0.006 from removing the smearing and −0.006 from the dipolar fields between the atoms (without a sample's shape). Half the change in each element's spin–orbit energy is Fe −0.007, Ni −0.005, Pd −0.115. That splits what two elements cause together equally between them, and would add up to the first part if second order were exact.", "Orbital moments are means over a site's atoms, projected on orthogonalised (Löwdin) atomic orbitals, in second variation, and positive where parallel to the atom's spin.", "As a magnet it has no easy axis, and so no magnetic hardness.", "The dipolar part is summed over the spin density of the run without spin–orbit coupling. It leaves out each atom's field on itself, taking an atom to be all the points that lie nearest to it.", "In its projected form, r²SCAN sees the spin density only along the direction that is being tested, so a tilt of the spins away from that direction has no exchange field.", "The finest k-mesh has 1,296 points. The directions' energies are summed on it by tetrahedra, which have no smearing but converge more slowly with the k-mesh. The density, the spin and orbital moments and the elements' shares have a Gaussian smearing of 0.1 eV. The PAW data and the cutoff, of 561 eV, are the defaults of the DFT code."]}, "run_times": {"this_property": ["r²SCAN single point (20 atoms, 162 k-points, spin-polarised): 2.0 min on 8 vCPUs (Intel Xeon).", "NumPy and SciPy, dipolar sum over the spin density: 22 s on 8 vCPUs (Intel Xeon).", "r²SCAN single point with force-theorem magnetic anisotropy, continued from the converged state, 2 runs (20 atoms, 162 k-points, spin-polarised): 2.6 min and 12 min (1,296-point k-mesh for the non-self-consistent bands) on 8 vCPUs (Intel Xeon).", "Together these used 2.3 vCPU-hours."]}}